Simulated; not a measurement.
{"formula": "La2NiSn", "space_group": "Pnma", "property": "Mössbauer parameters", "of": {"nucleus": "119Sn"}, "method": {"name": "r²SCAN", "program": "dft", "known_error": "In our tests its isomer shifts missed 27 measured ones by 0.12 mm/s on average, and its splittings were typically a quarter off, and too large for tin(II)."}, "notes": ["The parameters are for atoms at rest. Velocities are for the γ ray of 23.87 keV. The splitting has the sign of eQVzz, for the excited level's tabulated quadrupole moment Q of −132 mb (Stone, IAEA, INDC(NDS)-0833, 2021).", "The isomer shift is against CaSnO₃ or SnO₂, from the density at the nucleus by a straight line that is fitted to the measured shifts of 27 sites. How well it ranks similar crystals hasn't been tested.", "Spin–orbit coupling is left out, which can move the gradients at and beside Sn. In our tests it moved some heavy elements' by next to nothing, and Bi's in Bi₂Se₃ by over half."], "structure": {"cell": {"a": 8.435, "b": 4.601, "c": 11.609}, "sites": [["La", "4c", 0.0435, 0.25, 0.1955], ["La", "4c", 0.2846, 0.25, 0.9532], ["Ni", "4c", 0.4311, 0.25, 0.5224], ["Sn", "4c", 0.1684, 0.25, 0.6616]], "relaxed_in": "r²SCAN", "starting_structure": "a guess, made by putting other elements into another crystal's structure, and relaxing or resizing it with learned potentials"}, "values": {"sites": {"Sn": {"isomer_shift_mm_per_s": 1.86, "quadrupole_splitting_mm_per_s": -0.23, "Vzz_1e21_V_per_m2": 2.71, "asymmetry": 0.31, "Vzz_axis": "at 40° to its shortest bond (to Ni)"}}}, "ground_state": {"method": "r²SCAN", "program": "dft", "energy_above_hull_meV_per_atom": 0, "magnetic_order": "none"}, "notes_on_the_results": {"notes": ["By Löwdin's projections, Sn's valence shell holds 1.40 s and 3.22 p electrons, of which the p orbital along the axis of Vzz holds 1.07 electrons, and the two across it 1.08 each on average. These counts move charge from anions to cations, so they compare only between sites with like neighbours, and to about 0.03 electron. In our tests an imbalance of under 0.2 electron followed the gradient poorly. In a few test crystals an s electron was worth about +3.6 mm/s of shift, and a p electron −0.4."]}, "run_times": {"this_property": ["r²SCAN single point with electric field gradients, 2 runs (16 atoms): 26 s (192 k-points) and 34 s (400 k-points) on 16 vCPUs (AMD EPYC).", "r²SCAN single point (16 atoms, 192 k-points): 31 s on 16 vCPUs (AMD EPYC).", "Together these used 24 vCPU-minutes."]}}